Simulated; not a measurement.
{"formula": "V4O5F7", "space_group": "P1", "property": "band gap", "method": {"name": "HSE06, without phonons or spin–orbit coupling", "program": "dft", "known_error": "In our tests on seven magnetic oxides of Ti or V, HSE06's gap was 0.9 to 2.2 eV wider than the measured one."}, "notes": ["Whether the gap is direct is judged in the zone of the magnetic cell, which is twice as large as the crystal's primitive cell and folds its bands.", "Excitations within a partly filled d shell can absorb light far below this gap.", "The remaining notes are on the crystal's structure and ground state.", "r²SCAN+U can choose the wrong magnetic order, or give one to a crystal that really has none.", "A U can give moments to a compound with one d electron that really has none, as it does the metal SrVO₃, and VO₂, whose ions really pair."], "caution": "The crystal's structure or ground state is in some doubt; see the notes after the results.", "structure": {"cell": {"a": 5.141, "b": 5.249, "c": 8.841, "alpha": 106.07, "beta": 90.06, "gamma": 119.07}, "sites": [["V", "1a", 0, 0, 0], ["V", "1a", 0.2068, 0.5286, 0.7589], ["V", "1a", 0.456, 0.0182, 0.4888], ["V", "1a", 0.7378, 0.519, 0.2578], ["O", "1a", 0.0585, 0.3068, 0.8669], ["O", "1a", 0.0906, 0.7832, 0.8205], ["O", "1a", 0.0979, 0.805, 0.4114], ["O", "1a", 0.561, 0.301, 0.3681], ["O", "1a", 0.9531, 0.7884, 0.1122], ["F", "1a", 0.429, 0.2858, 0.0686], ["F", "1a", 0.4375, 0.3058, 0.6673], ["F", "1a", 0.47, 0.7862, 0.6158], ["F", "1a", 0.5869, 0.7973, 0.3211], ["F", "1a", 0.5841, 0.8001, 0.9048], ["F", "1a", 0.9288, 0.283, 0.5721], ["F", "1a", 0.9418, 0.304, 0.1607]], "relaxed_in": "r²SCAN+U (U = 1 eV on V)", "starting_structure": "a calculated one from the Materials Project"}, "values": {"band_gap_eV": 2.62, "gap_type": "indirect, but nearly direct", "least_direct_gap_eV": 2.64, "sizes_of_the_largest_moments_within_atomic_spheres_μB": {"V": 0.76, "O": 0.13}}, "ground_state": {"method": "r²SCAN+U", "program": "dft", "energy_above_hull_meV_per_atom": 12, "band_gap_eV": 1.11, "magnetic_order": "antiferromagnetic", "kind_of_order_is_decided_in_this_method": false}, "notes_on_the_results": {"notes": ["The remaining notes are on the crystal's structure and ground state.", "Another structure of this formula, one from the Materials Project in space group P1 too but with its atoms arranged differently, lies 6 meV per atom below the crystal.", "The magnetic order is undecided, since the lowest states are too close to rank with confidence."]}, "run_times": {"this_property": ["HSE06 single point with band energies (32 atoms, 24 k-points, bands at 6 k-points, spin-polarised): 2.5 min on 16 vCPUs (AMD EPYC)."]}}